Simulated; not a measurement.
{"material": "amorphous Sc₀.₆Sn₀.₄O₁.₇ on GaAs", "family": "amorphous insulators on silicon, germanium and other cubic channels", "design": {"channel": "GaAs", "host": "Sc", "guest": "Sn", "share": 0.4, "nitrogen": 0}, "what": "one cell of amorphous Sc₀.₆Sn₀.₄O₁.₇", "formula": "Sc24Sn16O68", "method": "Quenched from the melt with the learned potential PET-MAD, which also gave the vibrations, and relaxed with its cell in r²SCAN (our DFT code). The gap with vibrations is from one snapshot, so its difference from the gap at rest is noisy. A gap is at Γ. It passes over one filled level for every 20 anions, and up to as many empty ones that are spread over fewer than ten atoms. The optical permittivity is from r²SCAN in VASP.", "check_against_measurements": {"summary": "This method failed its check, against internal photoemission from one group on 12 channels and photoemission from seven groups on silicon. Between channels, a change in the insulator's conduction edge over the channel's valence edge was 0.68 eV off (root mean square), where 0.5 was allowed and predicting no change gives 0.70. A change of insulator was 0.69 eV off for electrons, against 0.64, and 0.87 for holes, against 0.92. Without silica, both were about twice as far off as predicting no change. Against internal photoemission, the conduction edges of insulators other than silica lay 0.5 eV too low on silicon, on average, and 0.5 eV too high on germanium. Barriers for holes were 0.7 eV too high on average, and Al₂O₃'s and HfO₂'s on silicon 0.9 to 2.3 eV too high. Nine of the alloy channels weren't compared, SiGe among them. The channel's gap, which the barrier for electrons subtracts, is unchecked, as are the density, the permittivity and the bonds.", "properties": {}}, "caveats": ["By our own rule, a cell is partly crystallised if its cations' strongest Bragg peak is over half a perfect crystal's. Glassy ones have 0.15 to 0.4 of it, and some lie between.", "The hybrid's gaps of these glasses can miss those of real films by about 2 eV either way. Silica's is 9.9 eV against a measured 8.9 (Afanas'ev and Stesmans, 2000)."], "quench_ps": 14.1, "partly_crystallised": false, "density_g_cm3": 4.779, "optical_permittivity_zz": 3.967, "gap_ev": {"r2scan": 3.136, "hse06": 4.173, "dielectric_dependent_pbe0": 4.936, "dielectric_dependent_pbe0_with_vibrations": 4.674}, "cations": {"Sc": {"anions_around": 6.042, "median_bond_angstrom": 2.125}, "Sn": {"anions_around": 5.625, "median_bond_angstrom": 2.055}}, "largest_force_left_ev_angstrom": 0.042, "structure_from_learned_potential": {"lattice_angstrom": [[11.264, 0.0, 0.0], [0.0, 11.264, 0.0], [0.0, 0.0, 11.264]], "sites_fractional": [["O", 0.3126, 0.3853, 0.7896], ["O", 0.7937, 0.3164, 0.989], ["O", 0.8464, 0.4814, 0.4981], ["O", 0.4149, 0.1802, 0.7093], ["O", 0.3875, 0.9613, 0.8508], ["O", 0.392, 0.6221, 0.8172], ["Sn", 0.3426, 0.1615, 0.5416], ["Sn", 0.2047, 0.2579, 0.0091], ["Sc", 0.5252, 0.3649, 0.0851], ["O", 0.5066, 0.4383, 0.6263], ["Sc", 0.1863, 0.5783, 0.4339], ["O", 0.4803, 0.217, 0.442], ["O", 0.8074, 0.694, 0.5815], ["Sn", 0.5148, 0.7097, 0.4106], ["Sn", 0.6399, 0.2255, 0.3459], ["O", 0.8425, 0.1395, 0.8009], ["Sc", 0.7236, 0.4986, 0.9092], ["Sn", 0.3147, 0.5967, 0.1826], ["O", 0.9028, 0.8289, 0.2163], ["O", 0.1513, 0.7612, 0.4797], ["Sc", 0.2227, 0.0081, 0.7809], ["Sc", 0.0543, 0.7991, 0.3031], ["Sc", 0.6914, 0.8292, 0.6263], ["O", 0.3861, 0.2744, 0.9955], ["O", 0.0486, 0.2123, 0.3807], ["O", 0.5354, 0.3499, 0.2687], ["Sc", 0.1758, 0.6775, 0.7448], ["O", 0.2221, 0.553, 0.619], ["O", 0.7608, 0.4853, 0.7297], ["O", 0.3957, 0.0251, 0.1547], ["Sc", 0.6741, 0.4465, 0.5671], ["O", 0.9581, 0.8247, 0.9532], ["O", 0.0555, 0.0586, 0.831], ["O", 0.1266, 0.9424, 0.6215], ["Sn", 0.7953, 0.6348, 0.3997], ["O", 0.9995, 0.3934, 0.1616], ["Sc", 0.7544, 0.909, 0.2679], ["O", 0.9613, 0.6926, 0.4158], ["O", 0.0402, 0.6588, 0.0955], ["Sc", 0.3165, 0.5065, 0.9243], ["O", 0.7959, 0.3192, 0.2977], ["O", 0.713, 0.2767, 0.5133], ["O", 0.5772, 0.0363, 0.9132], ["Sn", 0.7128, 0.1676, 0.9354], ["Sc", 0.7508, 0.1433, 0.6355], ["Sc", 0.9214, 0.3198, 0.4473], ["Sc", 0.129, 0.3461, 0.2753], ["O", 0.631, 0.5524, 0.4271], ["O", 0.1931, 0.1994, 0.1765], ["O", 0.5003, 0.7848, 0.0045], ["Sn", 0.9093, 0.5464, 0.654], ["O", 0.2505, 0.0991, 0.9443], ["Sc", 0.5168, 0.0189, 0.733], ["Sn", 0.4299, 0.0935, 0.0011], ["O", 0.2388, 0.0511, 0.4243], ["O", 0.7138, 0.6817, 0.9536], ["O", 0.318, 0.7703, 0.6715], ["O", 0.1899, 0.8334, 0.8614], ["O", 0.5897, 0.1954, 0.0654], ["O", 0.0079, 0.3951, 0.6744], ["O", 0.2136, 0.4354, 0.0684], ["O", 0.9253, 0.1725, 0.5799], ["Sc", 0.9817, 0.8121, 0.5608], ["Sc", 0.246, 0.0374, 0.231], ["O", 0.9885, 0.9404, 0.4242], ["O", 0.4342, 0.527, 0.0688], ["O", 0.6129, 0.8529, 0.781], ["O", 0.8763, 0.5282, 0.9996], ["O", 0.2914, 0.3305, 0.5111], ["Sn", 0.8232, 0.4181, 0.1489], ["O", 0.0106, 0.6817, 0.6918], ["Sc", 0.3761, 0.7861, 0.8842], ["Sn", 0.067, 0.0811, 0.5045], ["O", 0.6459, 0.008, 0.6046], ["O", 0.0684, 0.4413, 0.4173], ["Sn", 0.125, 0.7968, 0.0251], ["O", 0.1454, 0.9036, 0.1677], ["O", 0.4764, 0.6645, 0.2434], ["O", 0.6875, 0.7879, 0.3882], ["O", 0.7857, 0.9915, 0.9673], ["Sn", 0.6521, 0.8612, 0.9544], ["O", 0.5584, 0.4186, 0.8961], ["O", 0.7012, 0.0696, 0.31], ["Sc", 0.051, 0.4942, 0.0066], ["O", 0.2802, 0.7012, 0.034], ["Sn", 0.9139, 0.9591, 0.8437], ["O", 0.8645, 0.9044, 0.684], ["O", 0.3853, 0.5836, 0.4588], ["O", 0.0733, 0.3106, 0.9044], ["O", 0.403, 0.8478, 0.4044], ["O", 0.8114, 0.5898, 0.2269], ["Sc", 0.4218, 0.4056, 0.4064], ["Sc", 0.1931, 0.3833, 0.6546], ["Sn", 0.281, 0.8714, 0.5275], ["Sc", 0.8624, 0.7069, 0.0841], ["O", 0.15, 0.5629, 0.8731], ["Sc", 0.414, 0.6118, 0.6404], ["O", 0.5479, 0.72, 0.5877], ["O", 0.1922, 0.6717, 0.2796], ["O", 0.1633, 0.1806, 0.644], ["O", 0.6611, 0.4835, 0.0909], ["O", 0.6895, 0.8175, 0.1298], ["Sn", 0.484, 0.3288, 0.7676], ["Sc", 0.0041, 0.221, 0.7623], ["O", 0.6328, 0.2129, 0.7683], ["Sc", 0.5827, 0.6531, 0.1007], ["O", 0.3649, 0.9997, 0.6191], ["O", 0.2863, 0.452, 0.2966]]}, "structure_after_r2scan": {"lattice_angstrom": [[11.649, 0.169, 0.075], [0.169, 11.018, -0.079], [0.075, -0.079, 11.011]], "sites_fractional": [["O", 0.3139, 0.3735, 0.828], ["O", 0.8046, 0.3182, 0.975], ["O", 0.8481, 0.4755, 0.4935], ["O", 0.4162, 0.1855, 0.6975], ["O", 0.3902, 0.9633, 0.8475], ["O", 0.4113, 0.612, 0.8288], ["Sn", 0.3571, 0.1496, 0.5242], ["Sn", 0.2267, 0.2749, 0.9872], ["Sc", 0.53, 0.3638, 0.0926], ["O", 0.5109, 0.4322, 0.6329], ["Sc", 0.1928, 0.5651, 0.4453], ["O", 0.4788, 0.207, 0.4161], ["O", 0.8069, 0.6898, 0.5837], ["Sn", 0.5223, 0.7049, 0.4191], ["Sn", 0.6476, 0.2308, 0.3254], ["O", 0.8356, 0.143, 0.7937], ["Sc", 0.7268, 0.4942, 0.9067], ["Sn", 0.3236, 0.6153, 0.2005], ["O", 0.887, 0.8369, 0.2088], ["O", 0.1551, 0.7337, 0.5261], ["Sc", 0.2125, 0.0146, 0.7742], ["Sc", 0.0395, 0.7953, 0.278], ["Sc", 0.6902, 0.8296, 0.6195], ["O", 0.4063, 0.2492, 0.0134], ["O", 0.063, 0.2055, 0.363], ["O", 0.5404, 0.3697, 0.2797], ["Sc", 0.1679, 0.6847, 0.7238], ["O", 0.2344, 0.5346, 0.6349], ["O", 0.7641, 0.4755, 0.7265], ["O", 0.3597, 0.0052, 0.1616], ["Sc", 0.6753, 0.4437, 0.5654], ["O", 0.9535, 0.8191, 0.9381], ["O", 0.0442, 0.0582, 0.8319], ["O", 0.1263, 0.9418, 0.6199], ["Sn", 0.7985, 0.6334, 0.3984], ["O", 0.9959, 0.3952, 0.1526], ["Sc", 0.7419, 0.9088, 0.2705], ["O", 0.9566, 0.7007, 0.4097], ["O", 0.0333, 0.6661, 0.1066], ["Sc", 0.3079, 0.5307, 0.9397], ["O", 0.8032, 0.3199, 0.2938], ["O", 0.7, 0.2721, 0.5115], ["O", 0.5684, 0.0436, 0.9558], ["Sn", 0.7089, 0.1699, 0.9454], ["Sc", 0.7532, 0.1315, 0.6217], ["Sc", 0.9343, 0.3192, 0.4309], ["Sc", 0.1348, 0.3559, 0.255], ["O", 0.6404, 0.5553, 0.4249], ["O", 0.1942, 0.2084, 0.1552], ["O", 0.4952, 0.7894, 0.9969], ["Sn", 0.9062, 0.5447, 0.6531], ["O", 0.2443, 0.1065, 0.9304], ["Sc", 0.5205, 0.0273, 0.7329], ["Sn", 0.4029, 0.0644, 0.0054], ["O", 0.2403, 0.0456, 0.4222], ["O", 0.7088, 0.6836, 0.9493], ["O", 0.3244, 0.7657, 0.6803], ["O", 0.1917, 0.8405, 0.8554], ["O", 0.6411, 0.2175, 0.1155], ["O", 0.012, 0.3989, 0.6717], ["O", 0.2079, 0.441, 0.0711], ["O", 0.9266, 0.1756, 0.5663], ["Sc", 0.9832, 0.8126, 0.5547], ["Sc", 0.209, 0.0443, 0.2269], ["O", 0.019, 0.9348, 0.4125], ["O", 0.4298, 0.5261, 0.0778], ["O", 0.624, 0.8741, 0.7817], ["O", 0.8786, 0.5334, 0.9884], ["O", 0.2917, 0.3203, 0.5202], ["Sn", 0.824, 0.4166, 0.1418], ["O", 0.0007, 0.6824, 0.6949], ["Sc", 0.3705, 0.7856, 0.8772], ["Sn", 0.0748, 0.0848, 0.5022], ["O", 0.6365, 0.008, 0.5935], ["O", 0.071, 0.4423, 0.4084], ["Sn", 0.1169, 0.787, 0.0081], ["O", 0.1244, 0.906, 0.1496], ["O", 0.4814, 0.6745, 0.2461], ["O", 0.687, 0.7911, 0.4], ["O", 0.78, 0.9917, 0.9639], ["Sn", 0.6442, 0.8677, 0.9584], ["O", 0.5724, 0.4001, 0.9043], ["O", 0.7175, 0.0711, 0.3334], ["Sc", 0.0471, 0.4959, 0.0013], ["O", 0.2791, 0.7054, 0.0403], ["Sn", 0.9057, 0.962, 0.8358], ["O", 0.8597, 0.9186, 0.6656], ["O", 0.393, 0.5797, 0.4629], ["O", 0.0903, 0.3258, 0.8841], ["O", 0.4052, 0.8405, 0.4149], ["O", 0.8169, 0.5912, 0.222], ["Sc", 0.4176, 0.3972, 0.4104], ["Sc", 0.1935, 0.3666, 0.6813], ["Sn", 0.2774, 0.8634, 0.5287], ["Sc", 0.8551, 0.7117, 0.075], ["O", 0.1479, 0.5952, 0.8834], ["Sc", 0.4199, 0.6058, 0.6483], ["O", 0.5527, 0.7136, 0.6002], ["O", 0.1973, 0.6861, 0.2991], ["O", 0.149, 0.1805, 0.6555], ["O", 0.6633, 0.4862, 0.0908], ["O", 0.6756, 0.8177, 0.1328], ["Sn", 0.4846, 0.3242, 0.7769], ["Sc", 0.9925, 0.225, 0.7627], ["O", 0.6221, 0.1887, 0.7777], ["Sc", 0.5766, 0.6545, 0.0933], ["O", 0.3581, 0.9969, 0.6214], ["O", 0.287, 0.4565, 0.2992]]}, "run_times": ["r²SCAN and HSE06 on the channel's crystal in our DFT code (8 atoms): 46 s on 16 vCPUs (Intel Xeon).", "melt, quench and vibrations of the glass with PET-MAD, 6 runs (108 atoms): 2,103 to 2,204 s each on 4 vCPUs (AMD EPYC).", "r²SCAN relaxation of the glass in our DFT code, 6 runs (108 atoms): 97 to 537 s each on 16 vCPUs (AMD EPYC).", "levels of the glass in our DFT code, once with HSE06 and twice with dielectric-dependent PBE0, 6 runs (108 atoms): 332 to 601 s each on 16 vCPUs (AMD EPYC, Intel Xeon).", "melt and quench of the insulator on the channel with PET-MAD, 10 runs (235 atoms): 562 to 1,365 s each on 16 vCPUs (AMD EPYC, Intel Xeon).", "r²SCAN relaxation of the stack in our DFT code, 10 runs (235 atoms): 255 to 679 s each on 16 vCPUs (AMD EPYC, Intel Xeon)."]}